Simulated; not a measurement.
{"material": "amorphous SiO₂/largely crystalline HfO₂ with an oxide layer of 75% Sn and 25% Li", "family": "dipole layers between amorphous silica and largely crystalline hafnia", "design": {"dopant": "Sn", "codopant": "Li", "share": 25}, "added_cations_1e14_per_cm2": {"Li": 1.81, "Sn": 5.44}, "method": "Learned potentials made this structure. NEP89 quenched the two films, and PET-MAD relaxed them, and then, with every mass set to 25 u, melted the middle of the stack at 5000 K, held it at 3200 K for 4.5 ps, cooled it to 1400 K in 9 ps and then to 100 K, and relaxed it. r²SCAN at 500 eV (PAW, Γ point, dipole correction) then relaxed it for up to 12 steps, towards 0.12 eV/Å. Atoms tagged 0 stayed where the potentials put them, and those tagged 2 moved as one body. The undoped stacks' and crystalline oxides' values were calculated beforehand in the DFT code, with the same PAW files. A threshold shift is the vacuum step of a blank, which is the same stack with a layer of HfO₂, less this stack's.", "check_against_measurements": "This method missed its check: for six elements, differences between mean shifts were 0.32 V off, where 0.25 was allowed and predicting no change gives 0.44. That supports a large change's direction, and not its size. The other quantities are unchecked. No measured shift was compared for Li. No measured shift was compared for Sn.", "limits": "There is no silicon channel, gate metal or fixed charge, and the layer was put at the interface by hand. The potentials have no explicit long-range electrostatics. PET-MAD's energies favour large dipoles more than r²SCAN's do, so it probably exaggerates differences between layers. The slab's free faces can set its gap. The melt's height is fixed by an assumed volume for each oxide, which the added thickness mostly repeats.", "note": "This is one small glass. Its step scatters from glass to glass by 0.6 to 1.2 V, depending on the layer, so only the mean of many is a prediction. A state's shares are as the DFT code divides it among the atoms, and another division would give other shares.", "zero_of_the_shifts": "The blank only adds HfO₂ to HfO₂, which should shift nothing, yet its vacuum step lies 0.26 ± 0.05 V from that of the stack with no layer, for an unknown cause. So the zero of these shifts is unsure by about that much, and those from the blank were mostly more negative than the measured ones.", "threshold_shift_of_all_cells_V": {"mean": -0.307, "standard_error": 0.076, "cells": 122, "mean_from_the_stack_with_no_layer": -0.059}, "r2SCAN": {"vacuum_step_hafnia_less_silica_eV": -0.751, "slab_gap_eV": 2.753, "highest_filled_state_shares": {"O": 0.96, "Si": 0.0, "Hf": 0.04, "Sn": 0.0, "Li": 0.0}, "lowest_empty_state_shares": {"O": 0.57, "Si": 0.03, "Hf": 0.04, "Sn": 0.35, "Li": 0.01}, "threshold_shift_V": -1.11, "largest_force_left_eV_per_angstrom": 0.091, "dopants": {"Li": {"effective_coordination_number": 3.5, "oxygen_bond_angstrom": 1.997, "share_of_its_oxygens_on_Si": 0.75, "share_of_its_oxygens_on_Hf": 0.12}, "Sn": {"effective_coordination_number": 4.77, "oxygen_bond_angstrom": 2.01, "share_of_its_oxygens_on_Si": 0.35, "share_of_its_oxygens_on_Hf": 0.52}}, "Si_O_Si_bridges": 44, "oxygens_on_one_Si": 9, "O_O_bonds": 0}, "structure_from_the_learned_potentials": {"cell_angstrom": [10.5, 10.5, 29.0], "elements": "O O O O Si O Si O O O O O Si O O Si Si Si O Si Si O O O Si O Si O O Si O O O Si O O O O O Si Si O O Si O O O O O Si Si O O O O O O Si Si O Si O O O Si Si O O Si O O Si O Hf Hf O O O O O O O O O O O O Hf O O Hf Hf O O O Hf Hf O O Hf O Hf Hf O Hf Hf Hf Hf O O Hf O Hf O O O O O O O O O O Hf O O O O Hf Hf Hf Hf O O O O Hf O Hf O O Hf O O O O O O Sn O O O O Li O O Sn Sn Sn O O Sn O Sn Li", "tags": "010011110010000101000110111100010010000011101100100010111111000110101101212112222211122112221222111211121121112222121111211121222112122222212111111111111111111111111", "positions_angstrom": [[7.958, 3.794, 7.794], [6.063, 8.493, 10.214], [5.118, 6.359, 5.494], [9.864, 5.05, 6.243], [2.89, 9.689, 9.711], [0.94, 2.872, 10.06], [3.956, 4.798, 10.563], [0.475, 8.906, 12.56], [9.252, 0.925, 7.945], [0.346, 1.408, 5.812], [6.552, 3.231, 9.808], [6.62, 9.999, 7.808], [1.799, 3.466, 8.756], [5.679, 4.941, 7.582], [5.818, 0.955, 5.635], [9.584, 8.067, 12.608], [1.825, 1.175, 6.49], [2.073, 8.775, 12.538], [1.164, 7.209, 6.701], [4.845, 2.131, 6.185], [5.746, 4.946, 5.95], [7.593, 6.54, 9.761], [5.604, 1.422, 11.535], [1.703, 10.051, 6.495], [0.973, 1.324, 10.702], [10.216, 0.392, 10.259], [2.284, 1.088, 13.737], [3.268, 2.118, 12.891], [5.318, 7.782, 7.823], [0.31, 5.913, 7.275], [3.46, 8.271, 6.149], [2.828, 5.598, 11.39], [8.858, 8.914, 8.974], [5.643, 9.071, 8.757], [2.804, 8.813, 11.077], [2.117, 8.838, 8.574], [7.311, 4.863, 5.485], [4.976, 3.59, 5.433], [1.847, 2.175, 7.778], [2.095, 8.552, 6.975], [8.999, 7.366, 9.521], [9.651, 6.845, 13.678], [7.659, 0.71, 10.059], [9.296, 1.217, 6.316], [1.474, 4.858, 13.399], [3.259, 3.959, 9.355], [4.357, 10.012, 9.075], [9.771, 6.56, 8.3], [9.534, 7.47, 11.06], [6.4, 3.652, 8.266], [5.002, 7.804, 6.223], [8.697, 2.614, 5.739], [8.356, 9.084, 13.02], [8.28, 0.032, 5.766], [7.882, 2.662, 11.941], [5.391, 4.305, 19.9], [5.074, 5.892, 10.102], [8.965, 0.058, 9.284], [6.968, 1.996, 10.792], [2.726, 8.922, 16.2], [6.719, 10.214, 6.17], [3.318, 1.574, 5.912], [5.481, 2.404, 7.695], [1.057, 1.406, 12.309], [4.754, 2.467, 12.463], [8.514, 4.124, 6.297], [2.29, 0.637, 10.05], [6.064, 8.851, 5.546], [6.244, 6.882, 10.612], [6.246, 7.047, 12.229], [1.253, 4.799, 8.007], [2.735, 5.813, 13.008], [6.449, 2.424, 21.743], [6.254, 0.769, 18.242], [7.913, 2.422, 23.136], [5.034, 9.365, 17.693], [5.708, 9.698, 13.889], [1.196, 5.925, 21.746], [1.196, 9.429, 21.743], [1.198, 2.428, 21.753], [9.171, 9.438, 21.545], [3.96, 7.678, 23.502], [0.657, 6.057, 18.164], [6.34, 3.48, 16.375], [1.367, 2.651, 18.36], [6.766, 4.17, 23.565], [3.923, 9.439, 21.546], [4.41, 9.652, 15.588], [3.175, 3.844, 16.183], [3.958, 4.176, 23.512], [5.336, 7.673, 22.036], [7.918, 5.921, 23.134], [5.936, 0.648, 16.167], [1.521, 7.677, 23.555], [9.174, 2.425, 21.553], [5.33, 0.675, 22.035], [4.608, 2.551, 15.902], [1.137, 1.566, 14.784], [8.311, 1.42, 14.587], [0.08, 0.678, 22.038], [5.762, 6.057, 17.958], [6.692, 7.987, 17.581], [3.834, 9.362, 19.439], [6.771, 7.672, 23.561], [4.276, 6.015, 19.412], [6.584, 4.113, 18.233], [7.918, 9.426, 23.132], [3.081, 2.278, 19.398], [10.083, 0.663, 19.854], [2.961, 4.533, 19.017], [2.668, 5.925, 23.132], [6.445, 9.424, 21.746], [2.667, 2.426, 23.14], [9.206, 4.176, 23.509], [3.532, 0.986, 15.083], [1.514, 0.674, 23.564], [4.101, 5.443, 13.783], [8.248, 7.358, 18.686], [4.525, 2.174, 17.968], [10.385, 4.123, 19.977], [9.205, 0.674, 23.51], [9.395, 1.686, 17.293], [5.175, 0.478, 19.894], [9.591, 5.958, 19.397], [6.763, 0.675, 23.561], [2.573, 0.389, 19.407], [3.956, 0.678, 23.508], [1.517, 4.178, 23.567], [0.083, 7.677, 22.033], [9.514, 2.451, 19.145], [9.422, 9.297, 19.224], [0.082, 4.174, 22.041], [5.198, 7.789, 19.953], [9.173, 5.927, 21.549], [9.21, 7.678, 23.502], [3.925, 5.922, 21.549], [2.667, 9.429, 23.13], [3.923, 2.43, 21.554], [5.33, 4.171, 22.04], [10.435, 7.742, 20.017], [6.447, 5.92, 21.75], [1.724, 4.41, 17.411], [2.915, 7.599, 18.744], [8.449, 4.57, 18.412], [2.496, 7.397, 13.251], [1.445, 6.313, 15.826], [5.408, 7.629, 15.608], [7.798, 8.721, 16.084], [5.768, 6.422, 14.106], [0.039, 4.071, 16.229], [7.242, 5.164, 14.242], [7.516, 9.771, 18.584], [7.387, 2.262, 18.956], [6.371, 9.134, 12.18], [9.552, 3.662, 13.989], [5.585, 2.704, 13.873], [7.552, 3.265, 13.8], [0.056, 5.426, 14.684], [7.48, 10.048, 14.69], [2.635, 10.007, 13.413], [0.068, 9.051, 17.663], [9.998, 2.23, 15.551], [4.709, 3.831, 11.614], [1.488, 7.777, 17.245], [0.605, 3.276, 12.629]]}, "structure_after_r2SCAN": {"cell_angstrom": [10.5, 10.5, 29.0], "elements": "O O O O Si O Si O O O O O Si O O Si Si Si O Si Si O O O Si O Si O O Si O O O Si O O O O O Si Si O O Si O O O O O Si Si O O O O O O Si Si O Si O O O Si Si O O Si O O Si O Hf Hf O O O O O O O O O O O O Hf O O Hf Hf O O O Hf Hf O O Hf O Hf Hf O Hf Hf Hf Hf O O Hf O Hf O O O O O O O O O O Hf O O O O Hf Hf Hf Hf O O O O Hf O Hf O O Hf O O O O O O Sn O O O O Li O O Sn Sn Sn O O Sn O Sn Li", "tags": "010011110010000101000110111100010010000011101100100010111111000110101101212112222211122112221222111211121121112222121111211121222112122222212111111111111111111111111", "positions_angstrom": [[7.958, 3.794, 7.794], [6.103, 8.487, 10.182], [5.118, 6.359, 5.494], [9.864, 5.05, 6.243], [2.91, 9.669, 9.704], [0.968, 2.863, 10.074], [3.969, 4.823, 10.454], [0.564, 8.874, 12.447], [9.252, 0.925, 7.945], [0.346, 1.408, 5.812], [6.618, 3.25, 9.796], [6.62, 9.999, 7.808], [1.799, 3.466, 8.756], [5.679, 4.941, 7.582], [5.818, 0.955, 5.635], [9.701, 7.994, 12.526], [1.825, 1.175, 6.49], [2.156, 8.72, 12.456], [1.164, 7.209, 6.701], [4.845, 2.131, 6.185], [5.746, 4.946, 5.95], [7.612, 6.536, 9.682], [5.63, 1.417, 11.4], [1.703, 10.051, 6.495], [0.998, 1.298, 10.701], [10.257, 0.37, 10.23], [2.43, 1.034, 13.627], [3.325, 2.083, 12.737], [5.318, 7.782, 7.823], [0.31, 5.913, 7.275], [3.46, 8.271, 6.149], [2.848, 5.644, 11.252], [8.858, 8.914, 8.974], [5.643, 9.071, 8.757], [2.888, 8.722, 11.005], [2.117, 8.838, 8.574], [7.311, 4.863, 5.485], [4.976, 3.59, 5.433], [1.847, 2.175, 7.778], [2.095, 8.552, 6.975], [9.015, 7.361, 9.497], [9.808, 6.815, 13.629], [7.706, 0.708, 10.051], [9.296, 1.217, 6.316], [1.542, 4.788, 13.207], [3.278, 3.955, 9.267], [4.357, 10.012, 9.075], [9.771, 6.56, 8.3], [9.619, 7.372, 10.999], [6.4, 3.652, 8.266], [5.002, 7.804, 6.223], [8.697, 2.614, 5.739], [8.47, 9.013, 12.86], [8.28, 0.032, 5.766], [7.908, 2.662, 11.943], [5.839, 4.188, 19.545], [5.093, 5.898, 9.988], [8.989, 0.049, 9.28], [7.032, 2.007, 10.77], [2.979, 8.85, 15.983], [6.719, 10.214, 6.17], [3.318, 1.574, 5.912], [5.481, 2.404, 7.695], [1.071, 1.407, 12.302], [4.793, 2.474, 12.301], [8.514, 4.124, 6.297], [2.315, 0.61, 10.07], [6.064, 8.851, 5.546], [6.266, 6.862, 10.52], [6.313, 7.004, 12.12], [1.253, 4.799, 8.007], [2.792, 5.78, 12.884], [6.909, 2.283, 21.372], [6.673, 0.653, 17.948], [8.374, 2.281, 22.765], [5.371, 9.315, 17.41], [5.887, 9.619, 13.681], [1.656, 5.784, 21.375], [1.657, 9.288, 21.372], [1.659, 2.287, 21.382], [9.632, 9.297, 21.174], [4.42, 7.537, 23.131], [1.052, 5.917, 17.891], [6.826, 3.263, 15.925], [1.769, 2.471, 18.077], [7.226, 4.029, 23.194], [4.384, 9.298, 21.176], [4.672, 9.54, 15.381], [3.54, 3.776, 15.948], [4.419, 4.035, 23.142], [5.796, 7.532, 21.666], [8.379, 5.78, 22.764], [6.261, 0.557, 15.883], [1.982, 7.536, 23.184], [9.635, 2.284, 21.183], [5.79, 0.534, 21.664], [4.881, 2.415, 15.645], [1.384, 1.406, 14.788], [8.526, 1.304, 14.368], [0.54, 0.537, 21.667], [6.12, 5.858, 17.567], [6.973, 7.838, 17.414], [4.194, 9.233, 19.106], [7.232, 7.532, 23.19], [4.679, 5.852, 19.057], [6.983, 3.941, 17.848], [8.379, 9.285, 22.761], [3.519, 2.153, 19.105], [10.525, 0.508, 19.511], [3.345, 4.371, 18.748], [3.129, 5.784, 22.761], [6.906, 9.283, 21.376], [3.127, 2.285, 22.769], [9.666, 4.036, 23.138], [3.78, 0.909, 14.901], [1.975, 0.534, 23.193], [4.174, 5.389, 13.606], [8.605, 7.232, 18.397], [5.016, 2.159, 17.701], [10.778, 3.992, 19.599], [9.666, 0.533, 23.139], [9.672, 1.477, 17.032], [5.559, 0.373, 19.562], [9.95, 5.832, 19.067], [7.223, 0.534, 23.19], [2.985, 0.273, 19.049], [4.417, 0.537, 23.138], [1.978, 4.038, 23.196], [0.544, 7.536, 21.662], [9.921, 2.284, 18.849], [9.791, 9.16, 18.895], [0.543, 4.033, 21.67], [5.672, 7.644, 19.523], [9.633, 5.786, 21.178], [9.671, 7.538, 23.131], [4.386, 5.781, 21.178], [3.128, 9.288, 22.759], [4.384, 2.289, 21.184], [5.791, 4.03, 21.669], [10.847, 7.611, 19.652], [6.908, 5.78, 21.379], [2.05, 4.242, 17.173], [3.313, 7.446, 18.432], [8.797, 4.489, 18.033], [2.559, 7.353, 13.18], [1.722, 6.187, 15.55], [5.526, 7.546, 15.426], [7.962, 8.602, 15.864], [5.849, 6.336, 13.945], [0.332, 3.918, 16.052], [7.374, 5.169, 14.028], [7.868, 9.642, 18.355], [7.78, 2.156, 18.664], [6.553, 9.05, 12.047], [9.656, 3.622, 13.887], [5.647, 2.717, 13.681], [7.633, 3.219, 13.854], [0.206, 5.342, 14.569], [7.655, 9.976, 14.512], [2.748, 9.972, 13.263], [0.355, 8.882, 17.293], [10.194, 2.125, 15.308], [4.713, 3.84, 11.478], [1.815, 7.628, 16.974], [0.586, 3.337, 12.357]]}, "run_times": ["melt and quench of 2 cells with the learned potential PET-MAD, 64 runs (165 atoms): 2,043 to 7,352 s each on 4 vCPUs (AMD EPYC, Intel Xeon).", "r²SCAN relaxation, 126 runs (165 atoms): 115 to 735 s each on 16 vCPUs (AMD EPYC, Intel Xeon).", "HSE06 single point, 3 runs (165 atoms): 440 to 572 s each on 16 vCPUs (AMD EPYC)."]}